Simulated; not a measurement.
{"material": "amorphous SiO₂/largely crystalline HfO₂ with an oxide layer of Th", "family": "dipole layers between amorphous silica and largely crystalline hafnia", "design": {"dopant": "Th", "codopant": null, "share": 50}, "added_cations_1e14_per_cm2": {"Th": 7.26}, "method": "Learned potentials made this structure. NEP89 quenched the two films, and PET-MAD relaxed them, and then, with every mass set to 25 u, melted the middle of the stack at 5000 K, held it at 3200 K for 4.5 ps, cooled it to 1400 K in 9 ps and then to 100 K, and relaxed it. r²SCAN at 500 eV (PAW, Γ point, dipole correction) then relaxed it for up to 12 steps, towards 0.12 eV/Å. Atoms tagged 0 stayed where the potentials put them, and those tagged 2 moved as one body. The undoped stacks' and crystalline oxides' values were calculated beforehand in the DFT code, with the same PAW files. A threshold shift is the vacuum step of a blank, which is the same stack with a layer of HfO₂, less this stack's.", "check_against_measurements": "This method missed its check: for six elements, differences between mean shifts were 0.32 V off, where 0.25 was allowed and predicting no change gives 0.44. That supports a large change's direction, and not its size. The other quantities are unchecked. No measured shift was compared for Th.", "limits": "There is no silicon channel, gate metal or fixed charge, and the layer was put at the interface by hand. The potentials have no explicit long-range electrostatics. PET-MAD's energies favour large dipoles more than r²SCAN's do, so it probably exaggerates differences between layers. The slab's free faces can set its gap. The melt's height is fixed by an assumed volume for each oxide, which the added thickness mostly repeats.", "note": "This is one small glass. Its step scatters from glass to glass by 0.6 to 1.2 V, depending on the layer, so only the mean of many is a prediction. A state's shares are as the DFT code divides it among the atoms, and another division would give other shares.", "zero_of_the_shifts": "The blank only adds HfO₂ to HfO₂, which should shift nothing, yet its vacuum step lies 0.26 ± 0.05 V from that of the stack with no layer, for an unknown cause. So the zero of these shifts is unsure by about that much, and those from the blank were mostly more negative than the measured ones.", "threshold_shift_of_all_cells_V": {"mean": -0.469, "standard_error": 0.066, "cells": 127, "mean_from_the_stack_with_no_layer": -0.197}, "r2SCAN": {"vacuum_step_hafnia_less_silica_eV": -1.64, "slab_gap_eV": 4.177, "highest_filled_state_shares": {"Si": 0.01, "O": 0.93, "Hf": 0.02, "Th": 0.03}, "lowest_empty_state_shares": {"Si": 0.0, "O": 0.45, "Hf": 0.3, "Th": 0.25}, "threshold_shift_V": 0.112, "largest_force_left_eV_per_angstrom": 0.102, "dopants": {"Th": {"effective_coordination_number": 5.64, "oxygen_bond_angstrom": 2.338, "share_of_its_oxygens_on_Si": 0.43, "share_of_its_oxygens_on_Hf": 0.47}}, "Si_O_Si_bridges": 40, "oxygens_on_one_Si": 16, "O_O_bonds": 0}, "structure_from_the_learned_potentials": {"cell_angstrom": [10.5, 10.5, 30.0], "elements": "Si O O O O O O O O O Si O Si O O Si Si Si O O O O Si O O O O O Si O O Si O O O Si Si O O O O O O O O Si O Si O O Si Si Si O Si Si Si Si O O Si O O Si O O O Si O O Si O O O Hf Hf Hf O O Hf Hf O O O O Hf O O O Hf O O Hf O O O Hf O O Hf Hf Hf O Hf O O O O Hf O Hf O O O Hf Hf O O O O Hf O Hf O Hf O O O O Hf O O O O O O O Hf O O O O Hf Hf O O Th O Th O O O O Th Th O Th O Th O O O Th O O O O Th", "tags": "101111111000101100001001001001001111110001001000101111111000110011000111211211111111222211121212121221211221222221112122212122121222112111211222111111111111111111111111", "positions_angstrom": [[6.836, 4.119, 12.013], [1.604, 3.578, 8.762], [8.907, 1.485, 10.057], [3.1, 7.963, 13.196], [7.248, 5.657, 11.74], [8.028, 9.607, 9.861], [7.505, 0.42, 12.037], [5.824, 3.606, 10.872], [5.476, 9.626, 10.803], [5.848, 6.997, 9.125], [1.526, 3.075, 7.229], [8.261, 9.441, 5.498], [8.615, 1.581, 11.67], [1.726, 1.472, 7.164], [9.55, 6.974, 12.214], [6.72, 7.446, 16.347], [8.939, 3.014, 6.144], [4.393, 4.19, 7.171], [9.164, 0.213, 7.621], [5.529, 4.785, 6.113], [4.434, 1.423, 10.221], [5.599, 0.946, 6.327], [9.341, 0.075, 6.003], [5.702, 7.146, 15.087], [7.541, 5.536, 7.682], [2.897, 3.779, 6.566], [4.38, 4.913, 17.134], [0.413, 10.182, 5.742], [8.28, 0.438, 8.942], [6.478, 0.807, 18.938], [4.138, 5.215, 8.404], [7.196, 8.347, 6.13], [1.186, 4.996, 10.936], [7.227, 8.18, 11.908], [1.132, 7.952, 10.355], [0.947, 1.864, 12.54], [2.113, 8.68, 9.311], [9.209, 4.37, 19.008], [1.435, 9.415, 7.982], [3.192, 10.084, 6.093], [8.231, 4.339, 5.441], [1.007, 2.348, 10.998], [5.116, 2.912, 7.867], [6.744, 0.899, 8.656], [8.434, 6.849, 9.829], [7.1, 5.345, 6.123], [7.702, 2.66, 7.168], [7.386, 6.855, 8.626], [2.885, 9.79, 10.242], [7.171, 6.848, 5.442], [1.797, 3.62, 10.375], [4.307, 6.518, 9.357], [4.596, 2.592, 11.31], [2.957, 5.236, 13.693], [4.345, 10.371, 9.902], [8.2, 6.932, 11.422], [7.047, 9.618, 11.155], [1.708, 10.411, 6.725], [7.702, 8.119, 7.66], [9.097, 1.572, 5.352], [5.984, 4.889, 17.423], [3.523, 2.874, 14.945], [4.488, 10.1, 8.322], [6.295, 1.896, 7.465], [3.235, 7.603, 8.788], [1.949, 0.699, 12.954], [5.653, 8.899, 6.148], [4.717, 10.113, 6.713], [10.487, 3.394, 6.655], [3.274, 3.504, 11.057], [2.373, 3.903, 14.417], [4.113, 6.353, 10.972], [4.667, 6.025, 24.647], [1.047, 5.944, 20.986], [5.248, 2.372, 19.253], [6.106, 9.528, 23.121], [10.273, 2.523, 19.281], [5.073, 2.316, 17.127], [6.447, 9.454, 20.995], [7.755, 0.669, 20.534], [2.504, 7.786, 20.557], [0.053, 9.23, 14.549], [1.048, 2.663, 20.941], [3.609, 9.364, 20.377], [2.226, 6.027, 24.596], [0.856, 2.528, 23.116], [9.918, 9.527, 24.647], [4.991, 0.778, 22.829], [3.292, 6.052, 19.732], [10.277, 9.501, 19.228], [9.004, 7.762, 19.094], [10.24, 7.778, 22.833], [5.528, 0.116, 17.196], [4.992, 7.776, 22.834], [6.37, 6.093, 20.966], [10.242, 4.278, 22.831], [10.272, 7.718, 15.814], [2.226, 2.528, 24.589], [8.776, 2.524, 20.669], [8.772, 4.276, 24.224], [6.109, 2.527, 23.126], [7.672, 4.361, 20.537], [9.918, 6.027, 24.647], [7.568, 7.774, 20.621], [1.226, 0.883, 15.751], [4.992, 4.276, 22.833], [2.267, 0.775, 22.634], [1.668, 4.241, 15.886], [0.857, 6.028, 23.121], [2.226, 9.531, 24.594], [3.52, 4.275, 24.222], [7.477, 2.53, 24.603], [7.52, 4.273, 22.64], [10.439, 6.033, 14.612], [2.421, 4.307, 20.536], [10.172, 6.154, 19.403], [7.519, 0.783, 22.64], [1.246, 0.849, 18.936], [7.518, 7.777, 22.639], [4.667, 9.526, 24.645], [3.52, 0.776, 24.219], [6.48, 6.417, 17.623], [6.106, 6.026, 23.123], [6.321, 2.533, 20.982], [3.521, 7.776, 24.223], [7.476, 9.531, 24.594], [8.703, 2.617, 14.963], [2.27, 4.279, 22.635], [1.13, 9.55, 20.919], [8.771, 7.777, 24.223], [9.92, 2.526, 24.644], [10.24, 0.777, 22.829], [10.045, 9.346, 17.183], [8.832, 6.023, 20.908], [4.667, 2.525, 24.648], [3.858, 0.863, 18.702], [1.555, 4.079, 18.736], [2.62, 0.603, 20.413], [7.477, 6.028, 24.596], [9.892, 1.331, 12.643], [6.932, 0.759, 15.912], [2.269, 7.777, 22.639], [0.856, 9.527, 23.119], [8.772, 0.777, 24.224], [6.296, 4.136, 18.879], [1.893, 7.752, 16.044], [4.82, 6.548, 13.119], [1.196, 3.173, 13.535], [2.58, 2.03, 16.99], [0.044, 6.078, 17.327], [8.266, 7.278, 15.895], [6.072, 4.402, 13.436], [1.213, 7.738, 19.011], [9.487, 4.447, 15.883], [2.43, 6.027, 17.349], [4.976, 2.041, 12.779], [5.905, 2.552, 14.853], [8.049, 3.053, 12.106], [2.315, 9.696, 14.521], [8.94, 9.542, 20.769], [9.18, 0.759, 18.881], [6.324, 8.843, 17.064], [1.204, 6.714, 12.193], [3.621, 2.674, 20.428], [10.254, 2.578, 17.181], [6.923, 4.244, 16.258], [3.888, 0.159, 16.0], [9.442, 0.733, 16.011]]}, "structure_after_r2SCAN": {"cell_angstrom": [10.5, 10.5, 30.0], "elements": "Si O O O O O O O O O Si O Si O O Si Si Si O O O O Si O O O O O Si O O Si O O O Si Si O O O O O O O O Si O Si O O Si Si Si O Si Si Si Si O O Si O O Si O O O Si O O Si O O O Hf Hf Hf O O Hf Hf O O O O Hf O O O Hf O O Hf O O O Hf O O Hf Hf Hf O Hf O O O O Hf O Hf O O O Hf Hf O O O O Hf O Hf O Hf O O O O Hf O O O O O O O Hf O O O O Hf Hf O O Th O Th O O O O Th Th O Th O Th O O O Th O O O O Th", "tags": "101111111000101100001001001001001111110001001000101111111000110011000111211211111111222211121212121221211221222221112122212122121222112111211222111111111111111111111111", "positions_angstrom": [[6.749, 4.123, 11.922], [1.604, 3.578, 8.762], [8.891, 1.491, 10.044], [2.908, 7.842, 13.074], [7.193, 5.665, 11.722], [7.997, 9.613, 9.869], [7.449, 0.427, 12.038], [5.738, 3.629, 10.77], [5.409, 9.731, 10.805], [5.848, 6.997, 9.125], [1.526, 3.075, 7.229], [8.261, 9.441, 5.498], [8.544, 1.589, 11.636], [1.726, 1.472, 7.164], [9.453, 7.108, 12.208], [6.43, 7.422, 16.285], [8.939, 3.014, 6.144], [4.393, 4.19, 7.171], [9.164, 0.213, 7.621], [5.529, 4.785, 6.113], [4.266, 1.479, 10.093], [5.599, 0.946, 6.327], [9.341, 0.075, 6.003], [5.375, 7.143, 15.066], [7.541, 5.536, 7.682], [2.897, 3.779, 6.566], [4.148, 4.898, 16.916], [0.413, 10.182, 5.742], [8.28, 0.438, 8.942], [6.237, 0.749, 18.719], [4.138, 5.215, 8.404], [7.196, 8.347, 6.13], [0.926, 4.827, 10.928], [7.091, 8.19, 11.867], [1.103, 7.848, 10.241], [0.89, 1.728, 12.424], [2.102, 8.642, 9.273], [8.876, 4.268, 18.693], [1.435, 9.415, 7.982], [3.192, 10.084, 6.093], [8.231, 4.339, 5.441], [0.994, 2.174, 10.878], [5.116, 2.912, 7.867], [6.744, 0.899, 8.656], [8.416, 6.85, 9.84], [7.1, 5.345, 6.123], [7.702, 2.66, 7.168], [7.386, 6.855, 8.626], [2.841, 9.749, 10.229], [7.171, 6.848, 5.442], [1.696, 3.54, 10.365], [4.298, 6.536, 9.309], [4.502, 2.617, 11.198], [2.785, 5.17, 13.616], [4.262, 10.403, 9.876], [8.113, 6.97, 11.418], [6.974, 9.644, 11.131], [1.708, 10.411, 6.725], [7.702, 8.119, 7.66], [9.097, 1.572, 5.352], [5.732, 4.822, 17.241], [3.345, 2.765, 14.79], [4.488, 10.1, 8.322], [6.295, 1.896, 7.465], [3.255, 7.623, 8.709], [1.862, 0.538, 12.808], [5.653, 8.899, 6.148], [4.717, 10.113, 6.713], [10.487, 3.394, 6.655], [3.17, 3.54, 11.075], [2.219, 3.81, 14.279], [4.028, 6.346, 10.903], [4.327, 5.931, 24.39], [0.71, 5.857, 20.738], [4.958, 2.271, 19.047], [5.766, 9.434, 22.864], [9.957, 2.422, 19.022], [4.824, 2.213, 16.938], [6.113, 9.364, 20.744], [7.476, 0.564, 20.306], [2.169, 7.684, 20.309], [-0.198, 9.118, 14.329], [0.71, 2.568, 20.696], [3.274, 9.249, 20.138], [1.885, 5.933, 24.339], [0.516, 2.433, 22.858], [9.578, 9.433, 24.39], [4.651, 0.684, 22.572], [2.962, 5.945, 19.491], [9.936, 9.36, 18.976], [8.678, 7.659, 18.828], [9.9, 7.683, 22.576], [5.256, 0.014, 17.04], [4.652, 7.682, 22.577], [6.03, 5.993, 20.731], [9.901, 4.184, 22.574], [9.947, 7.585, 15.572], [1.885, 2.433, 24.332], [8.463, 2.463, 20.426], [8.432, 4.181, 23.967], [5.769, 2.433, 22.868], [7.359, 4.259, 20.288], [9.578, 5.932, 24.39], [7.211, 7.68, 20.345], [0.981, 0.771, 15.498], [4.651, 4.182, 22.576], [1.927, 0.68, 22.376], [1.453, 4.109, 15.728], [0.517, 5.934, 22.864], [1.886, 9.436, 24.337], [3.179, 4.18, 23.964], [7.136, 2.435, 24.346], [7.179, 4.178, 22.383], [10.055, 5.855, 14.478], [2.078, 4.212, 20.287], [9.84, 6.052, 19.145], [7.179, 0.688, 22.383], [1.002, 0.813, 18.661], [7.178, 7.682, 22.382], [4.326, 9.432, 24.388], [3.179, 0.681, 23.962], [6.335, 6.302, 17.499], [5.766, 5.931, 22.866], [6.001, 2.44, 20.762], [3.18, 7.681, 23.966], [7.136, 9.436, 24.337], [8.279, 2.474, 14.762], [1.929, 4.184, 22.378], [0.798, 9.469, 20.657], [8.431, 7.682, 23.966], [9.58, 2.431, 24.387], [9.9, 0.682, 22.572], [9.747, 9.278, 16.931], [8.498, 5.919, 20.636], [4.327, 2.43, 24.39], [3.617, 0.735, 18.515], [1.183, 4.017, 18.501], [2.307, 0.504, 20.168], [7.136, 5.934, 24.339], [9.81, 1.288, 12.615], [6.644, 0.516, 15.684], [1.929, 7.682, 22.382], [0.516, 9.433, 22.862], [8.432, 0.682, 23.967], [5.982, 4.037, 18.676], [1.59, 7.628, 15.817], [4.687, 6.479, 13.039], [1.091, 3.062, 13.371], [2.304, 1.882, 16.788], [-0.285, 6.005, 17.084], [7.93, 7.412, 15.707], [5.936, 4.367, 13.326], [0.878, 7.637, 18.763], [9.188, 4.271, 15.792], [2.138, 5.918, 17.118], [4.91, 1.992, 12.624], [5.768, 2.445, 14.699], [7.98, 3.075, 11.999], [2.094, 9.531, 14.406], [8.602, 9.385, 20.541], [8.929, 0.643, 18.761], [5.971, 8.71, 17.146], [1.076, 6.618, 12.071], [3.279, 2.601, 20.143], [9.926, 2.391, 16.909], [6.69, 4.178, 16.097], [3.586, -0.0, 15.893], [9.184, 0.547, 15.588]]}, "run_times": ["melt and quench of 2 cells with the learned potential PET-MAD, 64 runs (168 atoms): 2,776 to 5,001 s each on 4 vCPUs (AMD EPYC, Intel Xeon).", "r²SCAN relaxation, 127 runs (168 atoms): 162 to 802 s each on 16 vCPUs (AMD EPYC, Intel Xeon).", "HSE06 single point, 4 runs (168 atoms): 509 to 933 s each on 16 vCPUs (AMD EPYC, Intel Xeon)."]}